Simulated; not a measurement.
{"material": "amorphous SiO₂/largely crystalline HfO₂ with an oxide layer of 75% Sc and 25% Sm", "family": "dipole layers between amorphous silica and largely crystalline hafnia", "design": {"dopant": "Sm", "codopant": "Sc", "share": 75}, "added_cations_1e14_per_cm2": {"Sc": 5.44, "Sm": 1.81}, "method": "Learned potentials made this structure. NEP89 quenched the two films, and PET-MAD relaxed them, and then, with every mass set to 25 u, melted the middle of the stack at 5000 K, held it at 3200 K for 4.5 ps, cooled it to 1400 K in 9 ps and then to 100 K, and relaxed it. r²SCAN in our DFT code at 500 eV (PAW, Γ point, dipole correction) then relaxed it for up to 12 steps, towards 0.12 eV/Å. Atoms tagged 0 stayed where the potentials put them, and those tagged 2 moved as one body. The undoped stacks' and crystalline oxides' values were calculated beforehand in our DFT code, with the same PAW files. A threshold shift is the vacuum step of a blank, which is the same stack with a layer of HfO₂, less this stack's. The learned potential is poor for open 4f shells, so it melted Y in place of Sm, and only the DFT relaxation tells the two apart. There Sm is trivalent, with its 4f electrons held in the core, so their levels are left out of the gap.", "check_against_measurements": "This method missed its check: for six elements, differences between mean shifts were 0.32 V off, where 0.25 was allowed and predicting no change gives 0.44. That supports a large change's direction, and not its size. The other quantities are unchecked. Measured with Sc alone, in other stacks: −0.05 V for a whole film of its oxide, with fixed charge taken out (Adachi et al., ECS Transactions 11(4), 157, 2007). No measured shift was compared for Sm.", "limits": "There is no silicon channel, gate metal or fixed charge, and the layer was put at the interface by hand. The potentials have no explicit long-range electrostatics. PET-MAD's energies favour large dipoles more than r²SCAN's do, so it probably exaggerates differences between layers. The slab's free faces can set its gap. The melt's height is fixed by an assumed volume for each oxide, which the added thickness mostly repeats.", "note": "This is one small glass. Its step scatters from glass to glass by 0.6 to 1.2 V, depending on the layer, so only the mean of many is a prediction. A state's shares are as our DFT code divides it among the atoms, and another division would give other shares.", "caution": "Some of these results are doubtful; see the notes after them.", "zero_of_the_shifts": "The blank only adds HfO₂ to HfO₂, which should shift nothing, yet its vacuum step lies 0.26 ± 0.05 V from that of the stack with no layer, for an unknown cause. So the zero of these shifts is unsure by about that much, and those from the blank were mostly more negative than the measured ones. This layer's mean shift is negative from the blank and positive from the stack with no layer, so the calculation doesn't show which way it moves a threshold.", "threshold_shift_of_all_cells_V": {"mean": -0.193, "standard_error": 0.064, "cells": 128, "mean_from_the_stack_with_no_layer": 0.072}, "r2SCAN": {"vacuum_step_hafnia_less_silica_eV": -2.221, "slab_gap_eV": 3.898, "highest_filled_state_shares": {"Si": 0.03, "O": 0.93, "Hf": 0.0, "Sc": 0.01, "Sm": 0.02}, "lowest_empty_state_shares": {"Si": 0.0, "O": 0.44, "Hf": 0.49, "Sc": 0.06, "Sm": 0.0}, "threshold_shift_V": 0.713, "largest_force_left_eV_per_angstrom": 0.89, "dopants": {"Sc": {"effective_coordination_number": 4.56, "oxygen_bond_angstrom": 2.063, "share_of_its_oxygens_on_Si": 0.39, "share_of_its_oxygens_on_Hf": 0.61}, "Sm": {"effective_coordination_number": 5.49, "oxygen_bond_angstrom": 2.366, "share_of_its_oxygens_on_Si": 0.58, "share_of_its_oxygens_on_Hf": 0.25}}, "Si_O_Si_bridges": 42, "oxygens_on_one_Si": 12, "O_O_bonds": 0}, "structure_from_the_learned_potentials": {"cell_angstrom": [10.5, 10.5, 29.0], "elements": "Si O O O O O O Si O Si O O Si O Si Si O O O O O O O Si O Si Si Si O Si O O Si O Si O O O Si Si O O O O O O Si Si O O O O O O Si Si O O O O O Si Si O O O O Si O Si O Si O Hf Hf O Hf Hf Hf O O Hf Hf O O Hf Hf O Hf O O O O O O O Hf O Hf Hf O O O Hf O O O O O O Hf O O Hf O O O Hf O O O Hf O O O Hf O Hf O O O O O O O Hf Hf O Hf Hf O O O O O Sc Sm O O O O Sc Sm O Sc O O Sc Sc O O O Sc O", "tags": "00010101010100010110011010101001110000010110100111100011001011001011111012222121222122121121212221111221221122111111122222211221112121211221211111111111111111111111", "positions_angstrom": [[4.192, 7.309, 6.303], [10.113, 2.678, 6.979], [5.676, 0.878, 5.181], [4.567, 4.893, 12.107], [7.445, 2.252, 6.686], [3.503, 8.606, 12.349], [2.158, 2.069, 6.457], [4.99, 8.987, 11.8], [2.629, 6.923, 6.075], [1.375, 1.153, 12.405], [1.363, 6.406, 8.403], [2.424, 5.385, 10.654], [7.486, 5.762, 8.637], [6.693, 7.176, 8.524], [5.198, 10.013, 6.0], [8.72, 1.923, 10.446], [8.448, 8.192, 6.436], [7.786, 5.211, 10.117], [1.197, 2.535, 15.733], [10.499, 6.681, 6.036], [5.989, 3.708, 5.313], [3.846, 3.314, 10.067], [1.6, 7.825, 10.643], [3.377, 1.341, 7.253], [1.348, 10.063, 12.073], [1.363, 6.176, 6.775], [8.688, 9.618, 10.406], [5.959, 2.256, 6.063], [5.099, 0.172, 11.947], [1.162, 3.162, 7.139], [6.44, 9.789, 7.021], [9.419, 3.31, 10.862], [1.306, 6.352, 10.014], [9.472, 0.524, 10.85], [8.837, 1.728, 7.283], [5.156, 6.067, 5.943], [8.263, 9.516, 8.839], [6.666, 4.734, 7.683], [5.213, 7.354, 9.141], [9.13, 4.914, 11.005], [4.788, 8.552, 5.396], [7.101, 1.012, 13.46], [4.822, 5.872, 9.722], [4.737, 2.256, 7.163], [7.195, 1.948, 11.07], [1.644, 3.34, 8.694], [6.424, 5.077, 6.089], [6.659, 0.664, 11.914], [9.534, 9.743, 14.325], [4.842, 3.244, 14.107], [2.505, 1.418, 13.595], [8.926, 6.031, 7.954], [8.643, 1.626, 8.891], [3.774, 10.405, 6.669], [4.675, 4.795, 13.726], [1.924, 8.556, 12.054], [4.245, 7.67, 7.9], [7.83, 5.786, 5.588], [5.059, 8.511, 10.24], [1.404, 4.589, 6.452], [1.235, 7.715, 13.302], [2.23, 1.439, 15.192], [8.938, 6.659, 6.443], [8.978, 0.225, 6.671], [9.365, 8.35, 11.055], [2.813, 1.052, 8.75], [10.395, 5.733, 10.463], [2.538, 2.396, 9.698], [1.812, 1.95, 11.06], [3.945, 4.852, 10.635], [6.012, 8.237, 12.756], [8.029, 9.513, 7.229], [8.196, 7.007, 14.656], [9.435, 1.387, 23.393], [4.187, 9.221, 22.292], [0.689, 7.782, 23.816], [5.936, 1.386, 23.393], [0.803, 4.127, 16.834], [9.435, 6.637, 23.392], [0.667, 1.159, 19.292], [2.437, 8.104, 21.999], [7.685, 9.224, 22.295], [2.437, 6.634, 23.389], [4.085, 4.222, 20.219], [0.683, 5.341, 23.758], [0.686, 3.97, 22.29], [9.504, 5.026, 19.548], [7.681, 5.343, 23.765], [2.349, 0.092, 19.657], [2.903, 6.83, 18.869], [7.687, 2.536, 23.819], [2.377, 9.312, 18.135], [5.937, 2.856, 22.003], [5.713, 2.498, 19.154], [7.688, 7.785, 23.819], [4.186, 7.782, 23.818], [7.685, 3.973, 22.293], [5.696, 9.651, 18.03], [7.438, 8.06, 18.56], [5.814, 0.402, 19.588], [7.542, 9.505, 20.082], [2.436, 2.854, 21.998], [4.184, 2.533, 23.817], [3.947, 9.937, 16.758], [7.681, 0.094, 23.767], [9.424, 0.134, 21.808], [3.696, 1.62, 15.958], [1.875, 10.442, 15.742], [0.689, 2.532, 23.817], [2.432, 0.13, 21.807], [2.367, 5.064, 19.581], [6.556, 7.396, 16.935], [6.166, 2.185, 16.526], [4.484, 2.813, 17.598], [0.87, 5.44, 15.491], [6.029, 6.779, 19.36], [0.732, 9.166, 20.135], [0.687, 9.22, 22.291], [9.435, 8.108, 22.004], [5.932, 0.133, 21.807], [0.683, 0.091, 23.76], [4.186, 3.971, 22.29], [2.433, 5.379, 21.806], [3.791, 1.021, 18.435], [8.895, 6.838, 19.121], [5.936, 6.634, 23.392], [5.93, 5.382, 21.806], [5.928, 4.775, 19.687], [9.428, 3.856, 17.788], [2.58, 3.864, 17.885], [4.187, 0.091, 23.763], [3.854, 7.911, 16.211], [5.937, 8.107, 22.004], [4.222, 9.801, 20.272], [9.424, 5.383, 21.806], [8.147, 2.382, 17.053], [9.514, 0.117, 19.571], [9.436, 2.858, 22.004], [2.436, 1.384, 23.39], [0.94, 7.87, 18.374], [4.186, 5.34, 23.762], [3.507, 5.656, 14.441], [7.764, 4.161, 20.121], [0.683, 4.119, 20.234], [0.824, 7.962, 16.427], [9.032, 1.313, 14.207], [6.038, 7.799, 14.799], [8.393, 3.237, 15.151], [9.239, 0.99, 16.255], [6.053, 5.546, 14.215], [8.887, 5.403, 12.528], [5.465, 1.503, 14.685], [9.459, 7.849, 13.118], [5.169, 4.795, 17.78], [2.103, 6.903, 15.012], [7.302, 9.863, 11.227], [0.674, 5.779, 18.387], [4.718, 6.821, 17.708], [7.982, 5.096, 14.276], [0.016, 1.703, 13.059], [8.067, 1.256, 18.808], [5.18, 10.028, 15.21], [10.407, 9.758, 16.061], [9.557, 9.215, 18.051]]}, "structure_after_r2SCAN": {"cell_angstrom": [10.5, 10.5, 29.0], "elements": "Si O O O O O O Si O Si O O Si O Si Si O O O O O O O Si O Si Si Si O Si O O Si O Si O O O Si Si O O O O O O Si Si O O O O O O Si Si O O O O O Si Si O O O O Si O Si O Si O Hf Hf O Hf Hf Hf O O Hf Hf O O Hf Hf O Hf O O O O O O O Hf O Hf Hf O O O Hf O O O O O O Hf O O Hf O O O Hf O O O Hf O O O Hf O Hf O O O O O O O Hf Hf O Hf Hf O O O O O Sc Sm O O O O Sc Sm O Sc O O Sc Sc O O O Sc O", "tags": "00010101010100010110011010101001110000010110100111100011001011001011111012222121222122121121212221111221221122111111122222211221112121211221211111111111111111111111", "positions_angstrom": [[4.192, 7.309, 6.303], [10.113, 2.678, 6.979], [5.676, 0.878, 5.181], [4.631, 4.7, 12.039], [7.445, 2.252, 6.686], [3.532, 8.474, 12.469], [2.158, 2.069, 6.457], [5.021, 8.788, 11.863], [2.629, 6.923, 6.075], [1.291, 0.963, 12.293], [1.363, 6.406, 8.403], [2.438, 5.245, 10.637], [7.486, 5.762, 8.637], [6.693, 7.176, 8.524], [5.198, 10.013, 6.0], [8.807, 1.819, 10.442], [8.448, 8.192, 6.436], [7.811, 5.184, 10.105], [0.789, 1.896, 15.591], [10.499, 6.681, 6.036], [5.989, 3.708, 5.313], [3.875, 3.246, 9.998], [1.752, 7.676, 10.648], [3.377, 1.341, 7.253], [1.334, 9.871, 11.984], [1.363, 6.176, 6.775], [8.872, 9.527, 10.336], [5.959, 2.256, 6.063], [5.291, -0.061, 12.063], [1.162, 3.162, 7.139], [6.44, 9.789, 7.021], [9.429, 3.234, 10.864], [1.34, 6.249, 10.001], [9.664, 0.439, 10.662], [8.837, 1.728, 7.283], [5.156, 6.067, 5.943], [8.263, 9.516, 8.839], [6.666, 4.734, 7.683], [5.213, 7.354, 9.141], [9.145, 4.831, 10.986], [4.788, 8.552, 5.396], [7.111, 0.924, 13.6], [4.824, 5.872, 9.739], [4.737, 2.256, 7.163], [7.323, 1.7, 11.126], [1.644, 3.34, 8.694], [6.424, 5.077, 6.089], [6.844, 0.461, 12.046], [9.533, 9.566, 14.254], [4.555, 2.861, 13.967], [2.374, 1.101, 13.542], [8.926, 6.031, 7.954], [8.643, 1.626, 8.891], [3.774, 10.405, 6.669], [4.678, 4.426, 13.633], [1.936, 8.38, 12.093], [4.245, 7.67, 7.9], [7.83, 5.786, 5.588], [5.078, 8.5, 10.262], [1.404, 4.589, 6.452], [1.17, 7.504, 13.265], [2.001, 0.972, 15.102], [8.938, 6.659, 6.443], [8.978, 0.225, 6.671], [9.616, 8.196, 10.754], [2.813, 1.052, 8.75], [10.434, 5.624, 10.463], [2.527, 2.371, 9.688], [1.831, 1.855, 11.049], [3.974, 4.773, 10.583], [6.097, 7.908, 12.661], [8.029, 9.513, 7.229], [8.024, 6.779, 14.676], [9.081, 0.8, 23.287], [3.833, 8.633, 22.186], [0.334, 7.194, 23.71], [5.582, 0.798, 23.287], [0.322, 3.606, 16.578], [9.081, 6.049, 23.286], [0.323, 0.589, 19.249], [2.083, 7.516, 21.893], [7.33, 8.636, 22.189], [2.082, 6.046, 23.283], [3.727, 3.634, 20.095], [0.328, 4.753, 23.652], [0.332, 3.382, 22.184], [9.172, 4.494, 19.47], [7.327, 4.756, 23.659], [2.017, -0.479, 19.546], [2.52, 6.26, 18.729], [7.333, 1.948, 23.713], [1.977, 8.795, 18.011], [5.582, 2.268, 21.897], [5.433, 1.97, 19.012], [7.333, 7.197, 23.713], [3.831, 7.194, 23.712], [7.33, 3.386, 22.187], [5.39, 9.106, 17.934], [7.18, 7.51, 18.422], [5.484, -0.172, 19.492], [7.209, 8.911, 19.984], [2.082, 2.266, 21.892], [3.83, 1.945, 23.711], [3.64, 9.459, 16.653], [7.327, -0.494, 23.661], [9.07, -0.453, 21.702], [3.422, 1.248, 15.886], [1.725, 9.948, 15.62], [0.334, 1.944, 23.711], [2.077, -0.458, 21.701], [2.014, 4.436, 19.352], [6.223, 6.854, 16.842], [5.914, 1.795, 16.374], [4.154, 2.331, 17.505], [0.756, 4.937, 15.318], [5.776, 6.229, 19.27], [0.367, 8.574, 20.029], [0.332, 8.632, 22.185], [9.08, 7.52, 21.898], [5.577, -0.455, 21.701], [0.328, -0.497, 23.654], [3.832, 3.383, 22.184], [2.078, 4.792, 21.7], [3.482, 0.481, 18.352], [8.69, 6.357, 19.018], [5.582, 6.046, 23.286], [5.576, 4.795, 21.7], [5.582, 4.244, 19.603], [9.066, 3.276, 17.84], [2.178, 3.228, 17.725], [3.832, -0.497, 23.657], [3.526, 7.448, 16.166], [5.583, 7.519, 21.898], [3.878, 9.207, 20.151], [9.069, 4.796, 21.7], [7.802, 1.842, 17.138], [9.2, -0.472, 19.496], [9.081, 2.27, 21.898], [2.082, 0.797, 23.284], [0.567, 7.282, 18.238], [3.831, 4.752, 23.656], [3.638, 5.471, 14.356], [7.413, 3.637, 20.036], [0.349, 3.587, 20.13], [0.533, 7.456, 16.288], [9.129, 1.138, 14.282], [5.638, 7.247, 14.687], [8.626, 3.034, 15.283], [8.928, 0.549, 16.286], [6.115, 4.966, 14.184], [8.869, 5.3, 12.511], [5.198, 1.096, 14.53], [9.072, 7.774, 12.911], [4.745, 4.317, 17.71], [1.912, 6.495, 14.895], [7.722, 9.666, 11.568], [0.312, 5.186, 18.194], [4.396, 6.356, 17.686], [8.077, 4.896, 14.31], [-0.088, 1.504, 12.917], [7.69, 0.66, 18.774], [4.843, 9.635, 15.102], [10.201, 9.335, 16.032], [9.224, 8.699, 17.918]]}, "notes_on_the_results": {"known_limit": "Where our DFT code holds a lanthanide's 4f shell in the core, it uses pslibrary's PAW files with an added f projector. That projector was set by agreement with VASP, so a repeat in VASP isn't wholly independent. "}, "run_times": ["melt and quench of 2 cells with the learned potential PET-MAD, 64 runs (164 atoms): 2,531 to 5,647 s each on 4 vCPUs (AMD EPYC, Intel Xeon).", "r²SCAN relaxation in our DFT code, 128 runs (164 atoms): 131 to 772 s each on 16 vCPUs (AMD EPYC, Intel Xeon).", "HSE06 single point in our DFT code, 4 runs (164 atoms): 539 to 1,003 s each on 16 vCPUs (AMD EPYC, Intel Xeon)."]}